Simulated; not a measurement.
{"formula": "Zr2Cu", "space_group": "I4/mmm", "property": "relaxed structure and formation energy", "method": {"name": "r²SCAN", "program": "dft", "known_error": "On alloys and other crystals with few anions or none in our tests, it missed measured formation enthalpies by 0.05 eV per atom and volumes by 1.5% on average."}, "notes": ["A learned potential took the relaxation's first steps, and DFT finished it. No distortion of lower symmetry was looked for, except any that an order of spins or orbitals brings, so the crystal may be unstable against one.", "The hull is built from a list of measured and predicted phases of these elements, in the same method. Most of those were relaxed by a learned potential and then loosely by DFT, which in a few left the potential's cell as it was.", "In our tests the cohesive energies of 22 transition metals missed by 0.4 eV per atom on average, and a compound carries its elements' errors in proportion.", "The states at the Fermi level are averaged over about 0.1 eV.", "The formation energy is relative to ω-Zr (lower in r²SCAN than its usual form) and fcc Cu."], "structure": {"cell": {"a": 3.218, "c": 11.192}, "sites": [["Zr", "4e", 0, 0, 0.3463], ["Cu", "2a", 0, 0, 0]], "relaxed_in": "r²SCAN", "before_relaxation": {"source": "a measured one from the Crystallography Open Database", "space_group": "I4/mmm", "cell": {"a": 3.22, "c": 11.183}, "sites": [["Zr", "4e", 0, 0, 0.34], ["Cu", "2a", 0, 0, 0]]}}, "values": {"formation_energy_eV_per_atom": -0.128, "energy_above_hull_meV_per_atom": 0, "cohesive_energy_eV_per_atom": 5.22, "band_gap_eV": 0.0, "states_at_fermi_level_per_eV_per_atom": 0.53, "unenhanced_sommerfeld_coefficient_mJ_per_K2_per_mol_of_atoms": 1.26, "density_g_per_cm3": 7.05, "volume_Å3_per_atom": 19.32, "magnetic_order": "none", "dimensions_of_bonding": 3, "is_polar": false, "nearest_neighbours_Å": {"Zr–Cu": 2.85}, "neighbours": {"Zr": "4 Cu at 2.85 Å and 9 Zr (4 at 3.13, 4 at 3.22 and 1 at 3.44 Å)", "Cu": "8 Zr at 2.85 Å and 4 Cu at 3.22 Å [distorted cuboctahedron]"}, "lowest_mixture_of_other_formulas": [{"formula": "Zr7Cu10", "space_group": "Cmce", "share_of_atoms": 0.567, "formation_energy_eV_per_atom": -0.183, "structure_is_from": "the Materials Project"}, {"formula": "Zr", "share_of_atoms": 0.433}], "energy_above_that_mixture_meV_per_atom": -25}, "measured": ["Measured at an unlisted temperature: a = 3.220 Å and c = 11.183 Å (Transactions of the Metallurgical Society of AIME 224, 195, 1962; COD 1524981). The relaxed volume is the same. In the measured cell, the relaxed fractional coordinates put every atom within 0.07 Å of its measured place.", "The measured enthalpy of formation is −0.114 eV per atom, by calorimetry, taken here to be of the form with space group I4/mmm (quoted by Du et al., Journal of Alloys and Compounds, 2014).", "The measured melting point is 1283 K, by differential scanning calorimetry (Huo et al., Advanced Science, 2026).", "A measured enthalpy of formation is usually for about 298 K, and from the elements in their standard states. It includes zero-point motion and the heat that the compound and its elements take up from 0 K, which a calculated formation energy leaves out.", "Measured: band gap 0 eV (a metal, no gap).", "Measured: formation enthalpy -33 kJ/mol (by calorimetry).", "Measured: formation enthalpy -32.85 kJ/mol, or -0.1135 eV/atom (high-temperature calorimetry).", "Measured: volume 19.33 Å³/atom (diffraction)."], "notes_on_the_results": {"notes": ["Learned potentials relaxed some other structures of this formula and put them higher, and DFT didn't calculate them, so one may still be lower. The nearest are in space groups C2/m and Fd-3m, and are estimated to lie about 50 and 75 meV per atom higher.", "The relaxed crystal is itself among the listed phases, one from the Materials Project, and the Materials Project or the COD lists a sample in its space group.", "No lower state came from starting with parallel spins."]}, "run_times": {"relaxation_and_ground_state": ["r²SCAN single point, 4 runs (3 atoms): from 4 s (512 k-points, light settings) to 15 s (512 k-points, spin-polarised, light settings) on 4 vCPUs, summing to 29 s.", "r²SCAN relaxation (3 atoms, 800 k-points, 6 steps): 28 s on 4 vCPUs (Intel Xeon).", "r²SCAN relaxation (3 atoms, 3,888 k-points, 6 steps): 12 s on 16 vCPUs (AMD EPYC).", "r²SCAN single point with band energies (3 atoms, 800 k-points, bands at 313 k-points): 11 s on 4 vCPUs (Intel Xeon).", "Together these used 7.7 vCPU-minutes."]}}